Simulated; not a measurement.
{"formula": "ScP5", "space_group": "P2_1/m", "property": "electronic permittivity and Born charges", "method": {"name": "HSE06 perturbation theory, with the ions held, on the structure from r²SCAN", "program": "dft", "known_error": "In our tests of HSE06 on 19 crystals without moments, the electronic permittivity was typically 2% from the measured one, and at worst 35% too low."}, "notes": ["The indices and the reflectance, at normal incidence, hold well below the gap and above the vibrations, and the polarisability is by Clausius and Mossotti's relation. A single permittivity is a mean over directions, and the single index and the reflectance follow from the mean electronic permittivity. The principal indices are listed lowest first, and the birefringence is their spread.", "Tensors have x along a and y in the plane of a and b, and a Born tensor is that of the atom at its site's listed position, with a row for each direction of the field. An element's sites are numbered in the structure's order.", "The structure's stability wasn't tested in HSE06."], "caution": "Some of these results are doubtful; see the notes after them.", "structure": {"cell": {"a": 4.824, "b": 9.172, "c": 5.213, "beta": 103.18}, "sites": [["Sc", "2e", -0.0054, 0.25, 0.3465], ["P", "2e", 0.2624, 0.25, 0.8835], ["P", "4f", 0.2778, 0.5273, 0.4045], ["P", "4f", 0.3825, 0.5949, 0.04]], "relaxed_in": "r²SCAN", "starting_structure": "a calculated one, made by putting other elements into a structure from the Materials Project or the Crystallography Open Database and relaxing it with the learned potential PET-OMat"}, "values": {"electronic_permittivity": 12.5, "refractive_index": 3.53, "principal_refractive_indices": [3.45, 3.499, 3.642], "birefringence": 0.192, "reflectance_below_the_gap": 0.312, "electronic_polarisability_Å3_per_formula_unit": 21.3, "electronic_permittivity_tensor": [[12.9, 0, -0.6], [0, 12.2, 0], [-0.6, 0, 12.2]], "born_charges_e": [{"site": "Sc", "mean": 2.4, "tensor": [[2.72, 0, 0.09], [0, 2.5, 0], [0.17, 0, 1.98]]}, {"site": "P1", "mean": -0.94, "tensor": [[-1.08, 0, 0.16], [0, -0.82, 0], [0.48, 0, -0.92]]}, {"site": "P2", "mean": -0.98, "tensor": [[-0.79, -0.24, 0.45], [-0.09, -1.37, -0.37], [0.18, -0.07, -0.79]]}, {"site": "P3", "mean": 0.25, "tensor": [[-0.04, 0.51, -0.57], [0.51, 0.53, 0.36], [-0.51, 0.16, 0.27]]}]}, "ground_state": {"method": "r²SCAN", "program": "dft", "energy_above_hull_meV_per_atom": 44, "magnetic_order": "none"}, "notes_on_the_results": {"notes": ["Where the gap without exact exchange is narrow or closed, as it is here, HSE06's electronic permittivity can be far off.", "The remaining notes are on the crystal's structure and ground state.", "In r²SCAN, a gap as narrow as this crystal's is often half the real one, or less."]}, "run_times": {"this_property": ["HSE06 single point (12 atoms, 40 k-points): 15 s on 16 vCPUs (AMD EPYC).", "HSE06 DFPT permittivity and Born charges with their ground state (12 atoms, 40 k-points, 256-point k-mesh for the field's response in a reduced basis, 720-point k-mesh for the sum of the electric susceptibility, 3×3×3 k-mesh for the exact exchange in that response): 25 min on 32 vCPUs (Intel Xeon).", "Together these used 13 vCPU-hours."]}}